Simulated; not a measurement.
{"formula": "Zr2MnNi3", "space_group": "P6_3/mmc", "property": "orbital make-up of the electronic states", "method": {"name": "r²SCAN, with Löwdin's projections of the states", "program": "our DFT code", "known_error": "In our tests on 61 crystals, our DFT code and VASP agreed within 0.05 eV on a centre and 1 point on a share nine times in ten, but another choice of orbitals often changes a share by 10 to 60% of itself, and typically moves a centre by 0.1 eV, or by 0.3 for an early metal's d and 0.7 for a metal's p."}, "notes": ["Our DFT code projects the states on free atoms' orbitals, made orthogonal by Löwdin's method, and our own script averages over energy, so counts and shares are approximate.", "A shell's centre is the mean energy of the middle 80% of its filled states, over all its element's atoms, and its marks are the means around their 10% and 90% points. Its count includes its share of the bonds, so a formally empty shell has one too.", "Energies are from the Fermi level, and states are counted down to −12 eV, or −17 for Zr 4d. A shell may have gaps between its marks, so its centre is a mean and needn't be a level. Weight in a distant band can pull a mark far out, and the centre too.", "Densities of states are of both spins, and are converged to about 5%, except beside narrow peaks and in dips. Those at the Fermi level are averaged over about 0.1 eV, so beside a steep edge they take in its tail.", "The rest of the states lies in shells that aren't named, such as most elements' outer s, or in no orbital, as between the atoms. Most metals' empty p shells aren't projected on, so their neighbours' counts and shares take in part of that weight.", "The remaining notes are on the crystal's structure and ground state.", "r²SCAN can give a metal moments that are too large, or that the real one lacks, and can choose the wrong order."], "values": {"filled_shells": {"Zr 4d": {"electrons_per_atom": 3.2, "centre_eV": -2.4, "lower_mark_eV": -4.6, "upper_mark_eV": -0.4}, "Mn 3d": {"electrons_per_atom": 5.7, "centre_eV": -2.7, "lower_mark_eV": -4.3, "upper_mark_eV": -0.9}, "Ni 3d": {"electrons_per_atom": 8.8, "centre_eV": -2.36, "lower_mark_eV": -3.7, "upper_mark_eV": -1.1}}, "states_at_the_fermi_level_per_eV_per_atom": 0.89, "mean_states_per_eV_per_atom_in_ranges_from_the_fermi_level": {"−1.5 to 0 eV": 1.08, "−0.3 to 0 eV": 0.75, "0 to 0.3 eV": 1.0, "0 to 1.5 eV": 0.99}, "shares_at_the_fermi_level_percent": {"Zr 4d": 44, "Ni 3d": 32, "Mn 3d": 9, "the rest": 15}, "states_at_the_fermi_level_per_eV_per_atom_of_its_element": {"Zr 4d": 1.16, "Mn 3d": 0.48, "Ni 3d": 0.57}}, "structure": {"cell": {"a": 5.001, "c": 7.987}, "sites": [["Zr", "4f", "1/3", "2/3", 0.0615], ["Mn", "2a", 0, 0, 0], ["Ni", "6h", 0.8309, 0.6618, 0.25]], "relaxed_in": "r²SCAN", "starting_structure": "a calculated one from the Alexandria database"}, "ground_state": {"method": "r²SCAN", "program": "our DFT code", "energy_above_hull_meV_per_atom": 47, "magnetic_order": "antiferromagnetic"}, "notes_on_the_results": {"notes": ["Within 1.5 eV of the Fermi level the density of states, per eV and atom and averaged over about 0.1 eV, is highest (2.14) at the lower end of that range. Within 1.5 eV of the Fermi level it is lowest (0.55) at +1.30 eV."]}, "run_times": {"this_property": ["Our DFT code, r²SCAN single point with density of states (24 atoms, 140 k-points, 936-point k-mesh for the density of states, spin-polarised): 1.8 min on 16 vCPUs (AMD EPYC)."]}}